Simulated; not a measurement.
{"formula": "Ca2IrPt3Ge4", "space_group": "P-4m2", "property": "electric field gradients and quadrupole couplings", "method": {"name": "r²SCAN", "program": "dft", "known_error": "These runs use's own PAW data, which differ from the ground state's."}, "notes": ["The gradients are for atoms at rest. Vzz is the tensor's principal value of largest size. A coupling is the size of eQVzz/h, for the isotope's tabulated quadrupole moment Q (Stone, IAEA, INDC(NDS)-0833, 2021). A site's number counts its element's sites in the structure's order.", "Spin–orbit coupling is left out, which can move the gradients at and beside Ir and Pt. In our tests it moved some heavy elements' by next to nothing, and Bi's in Bi₂Se₃ by over half."], "caution": "Some of these results are doubtful; see the notes after them.", "structure": {"cell": {"a": 4.168, "c": 10.562}, "sites": [["Ca", "2g", 0, 0.5, 0.2509], ["Ir", "1a", 0, 0, 0], ["Pt", "1b", 0.5, 0.5, 0], ["Pt", "2g", 0, 0.5, 0.6343], ["Ge", "1c", 0.5, 0.5, 0.5], ["Ge", "1d", 0, 0, 0.5], ["Ge", "2g", 0, 0.5, 0.8673]], "relaxed_in": "r²SCAN", "starting_structure": "a calculated one from the Alexandria database"}, "values": {"sites": {"Ca": {"Vzz_1e21_V_per_m2": 1.03, "asymmetry": 0.25, "isotope": "43Ca", "quadrupole_coupling_size_MHz": 1.02, "highest_NQR_line_MHz": 0.217}, "Ir": {"Vzz_1e21_V_per_m2": -1.69, "asymmetry": 0.0, "Vzz_axis": "along c", "isotope": "191Ir", "quadrupole_coupling_size_MHz": 33.3, "highest_NQR_line_MHz": 16.6}, "Pt1": {"Vzz_1e21_V_per_m2": 6.34, "asymmetry": 0.0}, "Pt2": {"Vzz_1e21_V_per_m2": -8.39, "asymmetry": 0.18}, "Ge1": {"Vzz_1e21_V_per_m2": -8.14, "asymmetry": 0.0, "isotope": "73Ge", "quadrupole_coupling_size_MHz": 38.6, "highest_NQR_line_MHz": 6.43}, "Ge2": {"Vzz_1e21_V_per_m2": -8.15, "asymmetry": 0.0, "isotope": "73Ge", "quadrupole_coupling_size_MHz": 38.6, "highest_NQR_line_MHz": 6.44}, "Ge3": {"Vzz_1e21_V_per_m2": -5.06, "asymmetry": 0.87, "isotope": "73Ge", "quadrupole_coupling_size_MHz": 24.0, "highest_NQR_line_MHz": 3.74}}}, "ground_state": {"method": "r²SCAN", "program": "dft", "energy_above_hull_meV_per_atom": 9, "magnetic_order": "none"}, "notes_on_the_results": {"notes": ["At Ir, a coarser mesh of k-points changes the gradient by 22%.", "By Löwdin's projections in the DFT code, Ir's d orbitals hold 8.11 electrons, and dxy + dx²−y² − (dxz + dyz)/2 − dz² is −0.17, with z along the axis of Vzz. These counts move charge from anions to cations, so they compare only between sites with like neighbours, and to about 0.03 electron. A positive imbalance makes Vzz more positive, but uneven p orbitals, which aren't counted, often outweigh it.", "The gradient at Pt1 and Pt2 is what is left of large parts that cancel.", "The gradient at Ir is less sure than the known error says.", "At Ca, Pt1, Pt2, Ge1, Ge2 and Ge3, a coarser mesh of k-points may change the gradient by up to a quarter, or by 0.04 × 10²¹ V/m² where it is small.", "We haven't compared a gradient at Pt1 and Pt2 with measurement, so the known error doesn't cover it.", "Where the asymmetry is near 1, Vzz's sign and axis say little."]}, "run_times": {"this_property": ["r²SCAN single point with electric field gradients (10 atoms, 2,250 k-points): 3.9 min on 4 vCPUs (Intel Xeon).", "r²SCAN single point with electric field gradients on a coarser k-mesh as a check (10 atoms, 968 k-points): 63 s on 4 vCPUs (Intel Xeon).", "r²SCAN single point (10 atoms, 486 k-points): 38 s on 4 vCPUs (AMD EPYC).", "Together these used 22 vCPU-minutes."]}}